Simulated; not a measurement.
{"formula": "BiTiAsO5", "space_group": "P-1", "property": "electric field gradients and quadrupole couplings", "method": {"name": "r²SCAN+rVV10", "program": "dft", "known_error": "In our tests on 74 crystals, 83 quadrupole couplings of various elements lay typically 10% from the measured ones, and within 25% four times in five, though small ones can be far off."}, "notes": ["The gradients are for atoms at rest. Vzz is the tensor's principal value of largest size. A coupling is the size of eQVzz/h, for the isotope's tabulated quadrupole moment Q (Stone, IAEA, INDC(NDS)-0833, 2021, and for Bi arXiv:2503.19488). A site's number counts its element's sites in the structure's order. The gradients are calculated with harder PAW data than usual, which can change the gradients at elements other than Bi by about a tenth.", "Spin–orbit coupling is left out, which can move the gradients at and beside Bi. In our tests it moved some heavy elements' by next to nothing, and Bi's in Bi₂Se₃ by over half.", "The remaining notes are on the crystal's structure and ground state.", "Without spin–orbit coupling, a wide gap in r²SCAN+rVV10 of an oxide of Bi is typically within about 10% of the measured edge of absorption."], "caution": "Some of these results are doubtful; see the notes after them.", "values": {"sites": {"Bi": {"Vzz_1e21_V_per_m2": -49.3, "asymmetry": 0.54, "Vzz_axis": "at 15° to its shortest bond (to O)", "isotope": "209Bi", "quadrupole_coupling_size_MHz": 503, "highest_NQR_line_MHz": 81.9}, "Ti": {"Vzz_1e21_V_per_m2": -5.38, "asymmetry": 0.24, "isotope": "49Ti", "quadrupole_coupling_size_MHz": 32.2, "highest_NQR_line_MHz": 6.85}, "As": {"Vzz_1e21_V_per_m2": -24.9, "asymmetry": 0.11, "isotope": "75As", "quadrupole_coupling_size_MHz": 187, "highest_NQR_line_MHz": 93.7}, "O1": {"Vzz_1e21_V_per_m2": 9.27, "asymmetry": 0.71, "isotope": "17O", "quadrupole_coupling_size_MHz": 5.74, "highest_NQR_line_MHz": 1.59}, "O2": {"Vzz_1e21_V_per_m2": 8.36, "asymmetry": 0.79, "isotope": "17O", "quadrupole_coupling_size_MHz": 5.18, "highest_NQR_line_MHz": 1.42}, "O3": {"Vzz_1e21_V_per_m2": -2.86, "asymmetry": 1.0, "isotope": "17O", "quadrupole_coupling_size_MHz": 1.77, "highest_NQR_line_MHz": 0.469}, "O4": {"Vzz_1e21_V_per_m2": 9.22, "asymmetry": 0.43, "isotope": "17O", "quadrupole_coupling_size_MHz": 5.71, "highest_NQR_line_MHz": 1.66}, "O5": {"Vzz_1e21_V_per_m2": 4.35, "asymmetry": 0.14, "isotope": "17O", "quadrupole_coupling_size_MHz": 2.69, "highest_NQR_line_MHz": 0.805}}}, "structure": {"cell": {"a": 5.085, "b": 6.708, "c": 7.444, "alpha": 69.3, "beta": 77.16, "gamma": 70.77}, "sites": [["Bi", "2i", 0.0667, 0.1798, 0.2544], ["Ti", "2i", 0.348, 0.1609, 0.6421], ["As", "2i", 0.3179, 0.6083, 0.1881], ["O", "2i", 0.0458, 0.8285, 0.2552], ["O", "2i", 0.2241, 0.3817, 0.3764], ["O", "2i", 0.2727, 0.949, 0.5059], ["O", "2i", 0.3967, 0.3892, 0.7142], ["O", "2i", 0.4817, 0.9325, 0.8399]], "relaxed_in": "r²SCAN+rVV10", "starting_structure": "a calculated one from the Open Quantum Materials Database"}, "ground_state": {"method": "r²SCAN+rVV10", "program": "dft", "energy_above_hull_meV_per_atom": 73, "magnetic_order": "none"}, "notes_on_the_results": {"notes": ["By Löwdin's projections, Bi's p orbital along the axis of Vzz holds 0.67 electrons, and the two across it 0.50 each on average. These counts move charge from anions to cations, so they compare only between sites with like neighbours, and to about 0.03 electron. In our tests an imbalance of under 0.2 electron followed the gradient poorly.", "Where the asymmetry is near 1, Vzz's sign and axis say little.", "The remaining notes are on the crystal's structure and ground state.", "Started from a learned potential's guess instead, DFT relaxes the crystal into another form, with space group P-1 and 13.48 Å³ per atom, which is 25 meV per atom lower, and which the energy above the hull doesn't count."]}, "run_times": {"this_property": ["r²SCAN+rVV10 single point with electric field gradients (16 atoms, 192 k-points, 800 eV cutoff): 48 s on 16 vCPUs (AMD EPYC).", "r²SCAN+rVV10 single point (16 atoms, 192 k-points): 21 s on 16 vCPUs (AMD EPYC).", "Together these used 18 vCPU-minutes."]}}